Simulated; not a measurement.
{"formula": "V4CrIr", "space_group": "Cmmm", "property": "relaxed structure and formation energy", "method": {"name": "r²SCAN", "program": "dft", "known_error": "On magnetic metals in our tests, it missed measured formation enthalpies by 0.08 eV per atom and volumes by 2% on average. Its competing phases and elements may have used any of our builds. Put on one zero, their energies agreed within 0.13 meV per atom in nine of ten, but about one magnetic run in fifty ended in another state."}, "notes": ["A learned potential took the relaxation's first steps, and DFT finished it. No distortion of lower symmetry was looked for, except any that an order of spins or orbitals brings, so the crystal may be unstable against one.", "The values with spin–orbit coupling rest on a further run, with no atom moved and the spins started along c. All the others leave it out.", "The hull is built from a list of measured and predicted phases of these elements, in the same method. Most of those were relaxed by a learned potential and then loosely by DFT, which in a few left the potential's cell as it was.", "In our tests the cohesive energies of 22 transition metals missed by 0.4 eV per atom on average, and a compound carries its elements' errors in proportion.", "The states at the Fermi level are averaged over about 0.1 eV.", "A label such as V1 counts that element's sites, in the structure's order.", "The formation energy is relative to bcc V, antiferromagnetic bcc Cr and fcc Ir.", "Our list of phases has no other structure of this formula, so none was compared.", "r²SCAN puts the magnetic metals Cr, Fe and Co too low in energy beside many of their compounds, so one that has been made can seem unstable, most of all where that element is among its competing phases. In our tests, the formation energies of CoSb, Co₂P, Zr₂Co, HfCo₂, FeGe, FeSi and Cr₃Si lay about 0.1 to 0.2 eV per atom above measured ones, but those of Pt's alloys with Cr or Fe (CrPt₃, FePt, FePt₃ and Fe₃Pt) lay about as far below."], "caution": "Some of these results are doubtful; see the notes after them.", "values": {"formation_energy_eV_per_atom": -0.333, "energy_above_hull_meV_per_atom": 52, "cohesive_energy_eV_per_atom": 5.22, "band_gap_eV": 0.0, "states_at_fermi_level_per_eV_per_atom": 0.51, "unenhanced_sommerfeld_coefficient_mJ_per_K2_per_mol_of_atoms": 1.2, "density_g_per_cm3": 9.51, "volume_Å3_per_atom": 13.03, "magnetic_order": "antiferromagnetic", "kind_of_order_is_decided_in_this_method": false, "net_moment_μB_per_formula_unit": 0.0, "formation_energy_with_spin_orbit_eV_per_atom": -0.338, "band_gap_with_spin_orbit_eV": 0.0, "states_at_fermi_level_with_spin_orbit_per_eV_per_atom": 0.51, "dimensions_of_bonding": 3, "is_polar": false, "nearest_neighbours_Å": {"V–V": 2.56, "V–Cr": 2.57, "V–Ir": 2.57}, "neighbours": {"V1": "9 V (4 at 2.56 to 2.57 and 5 at 2.95 to 3.01 Å), 3 Cr (2 at 2.57 and 1 at 2.98 Å) and 2 Ir at 2.57 Å", "V2": "3 Ir (2 at 2.57 and 1 at 2.99 Å), 9 V (4 at 2.57, 4 at 2.95 and 1 at 2.98 Å) and 2 Cr at 2.57 Å", "Cr": "10 V (8 at 2.57 and 2 at 2.98 Å) and 4 Ir at 2.95 Å", "Ir": "10 V (8 at 2.57 and 2 at 2.99 Å) and 4 Cr at 2.95 Å"}, "lowest_mixture_of_other_formulas": [{"formula": "V3Ir", "space_group": "Pm-3n", "share_of_atoms": 0.5, "formation_energy_eV_per_atom": -0.563, "structure_is_from": "the Materials Project"}, {"formula": "V7Ir", "space_group": "I4/mmm", "share_of_atoms": 0.333, "formation_energy_eV_per_atom": -0.31, "structure_is_from": "Alexandria"}, {"formula": "Cr", "share_of_atoms": 0.167}], "energy_above_that_mixture_meV_per_atom": 52}, "structure": {"cell": {"a": 4.176, "b": 8.964, "c": 4.178}, "sites": [["V", "4i", 0, 0.3323, 0], ["V", "4j", 0, 0.1662, 0.5], ["Cr", "2a", 0, 0, 0], ["Ir", "2c", 0.5, 0, 0.5]], "relaxed_in": "r²SCAN", "before_relaxation": {"source": "a calculated one from the Alexandria database", "space_group": "Cmmm", "cell": {"a": 4.202, "b": 8.994, "c": 4.194}, "sites": [["V", "4i", 0, 0.332, 0], ["V", "4j", 0, 0.1666, 0.5], ["Cr", "2a", 0, 0, 0], ["Ir", "2c", 0.5, 0, 0.5]]}}, "notes_on_the_results": {"notes": ["The magnetic order is undecided, since the lowest states are too close to rank with confidence. DFT often gives a metal weak moments that the real one lacks, so this one's may not be real."]}, "run_times": {"relaxation_and_ground_state": ["The learned potential PET-OMat, first guess at the structure, which DFT may not use (6 atoms): 16 s on 4 vCPUs (AMD EPYC).", "r²SCAN single point, 27 runs: from 9 s (6 atoms, 400 k-points, light settings) to 91 s (12 atoms, 240 k-points, spin-polarised, light settings) on 4 vCPUs (Intel Xeon), summing to 15 min.", "r²SCAN single point, 15 runs (12 atoms, spin-polarised): from 8 s (288 k-points, light settings) to 36 s (576 k-points) on 16 vCPUs, summing to 5.0 min.", "r²SCAN relaxation (6 atoms, 504 k-points, 6 steps): 25 s on 4 vCPUs (Intel Xeon).", "r²SCAN relaxation, 6 runs: from 12 s (6 atoms, 640 k-points, 6 steps) to 45 s (12 atoms, 252 k-points, spin-polarised, 6 steps) on 16 vCPUs, summing to 2.1 min.", "r²SCAN single point (6 atoms, 360 k-points, spin-polarised, light settings): 72 s on 4 vCPUs (Intel Xeon).", "r²SCAN single point with band energies (12 atoms, 576 k-points, bands at 246 k-points, spin-polarised): 62 s on 16 vCPUs (Intel Xeon).", "r²SCAN single point with density of states (12 atoms, 128 k-points, 1,024-point k-mesh for the density of states, spin-polarised): 28 s on 16 vCPUs (Intel Xeon).", "r²SCAN+SOC single point with density of states (12 atoms, 128 k-points, 1,024-point k-mesh for the density of states): 75 s on 16 vCPUs (Intel Xeon).", "Together these used 3.8 vCPU-hours."]}}